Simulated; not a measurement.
{"formula": "LaIr3", "space_group": "R-3m", "property": "shifts of the vibrations at Γ with pressure", "method": {"name": "harmonic modes at Γ, from force constants by perturbation theory in r²SCAN, in cells with 2% less and more volume, with the shape and atoms relaxed", "program": "The DFT code, with our own scripts for the modes and their slopes", "known_error": "In our only test on a metal, Sb, the slope was nearly twice the measured one, while in 14 insulators without moments, half of 62 measured slopes, all under 10 cm⁻¹ per GPa, were met within 0.4."}, "notes": ["A Grüneisen parameter is −d ln ν/d ln V, and a slope is that times the frequency over the bulk modulus, both at zero pressure and 0 K.", "Under 50 cm⁻¹ neither a Grüneisen parameter nor a slope counts as a value, since a small error in the forces can change them much.", "In our tests, two codes' Grüneisen parameters differed by up to 0.15 for lines above 170 cm⁻¹, and mostly by up to 0.4 for those from 90 to 150, and none under 90 was compared. For a line near 90 cm⁻¹ that pressure softens fast, they were −5.9 and −4.4.", "In our tests on 20 non-magnetic metals in r²SCAN, 1.5 times the k-points along each axis changed the highest line's Grüneisen parameter by 3% or less in 18, and by 10 and 14% in the other two.", "The k-points can move a metal's low modes far: in our tests a denser mesh raised one by half in one metal, and made a large imaginary one real in another.", "Wavevectors q are in the reciprocal axes of the conventional cell.", "The values leave out spin–orbit coupling."], "caution": "Some of these results are doubtful; see the notes after them.", "structure": {"cell": {"a": 5.388, "c": 26.555}, "sites": [["La", "3a", 0, 0, 0], ["La", "6c", 0, 0, 0.1395], ["Ir", "3b", 0, 0, 0.5], ["Ir", "6c", 0, 0, 0.3313], ["Ir", "18h", 0.164, 0.836, 0.4133]], "relaxed_in": "r²SCAN", "starting_structure": "a calculated one from the Materials Project"}, "values": {"highest_mode_slope_cm-1_per_GPa": 2.3, "highest_mode_gruneisen_parameter": 2.06, "least_gruneisen_parameter_of_modes_from_50_cm-1": -1.1, "modes": [{"frequency_cm-1": 33, "symmetry": "Eg", "allowed_in": "Raman", "gruneisen_parameter": null, "slope_cm-1_per_GPa": null, "kinetic_energy_and_motion": "Ir 100%"}, {"frequency_cm-1": 60, "symmetry": "Eg", "allowed_in": "Raman", "gruneisen_parameter": 1.2, "slope_cm-1_per_GPa": 0.4, "kinetic_energy_and_motion": "Ir 91%"}, {"frequency_cm-1": 61, "symmetry": "Eu", "allowed_in": "infrared", "gruneisen_parameter": 1.8, "slope_cm-1_per_GPa": 0.6, "kinetic_energy_and_motion": "Ir 76%, La 24%"}, {"frequency_cm-1": 69, "symmetry": "A1u", "allowed_in": "neither Raman nor infrared", "gruneisen_parameter": -1.1, "slope_cm-1_per_GPa": -0.4, "kinetic_energy_and_motion": "Ir 100%"}, {"frequency_cm-1": 85, "symmetry": "A2g", "allowed_in": "neither Raman nor infrared", "gruneisen_parameter": -0.5, "slope_cm-1_per_GPa": -0.2, "kinetic_energy_and_motion": "Ir 100%"}, {"frequency_cm-1": 88, "symmetry": "A2u", "allowed_in": "infrared", "gruneisen_parameter": 1.9, "slope_cm-1_per_GPa": 0.8, "kinetic_energy_and_motion": "La 83%, Ir 17%"}, {"frequency_cm-1": 91, "symmetry": "Eu", "allowed_in": "infrared", "gruneisen_parameter": 1.5, "slope_cm-1_per_GPa": 0.7, "kinetic_energy_and_motion": "Ir 74%, La 26%"}, {"frequency_cm-1": 106, "symmetry": "Eu", "allowed_in": "infrared", "gruneisen_parameter": 1.8, "slope_cm-1_per_GPa": 0.9, "kinetic_energy_and_motion": "Ir 74%, La 26%"}, {"frequency_cm-1": 108, "symmetry": "Eu", "allowed_in": "infrared", "gruneisen_parameter": 2.5, "slope_cm-1_per_GPa": 1.4, "kinetic_energy_and_motion": "La 59%, Ir 41%"}, {"frequency_cm-1": 113, "symmetry": "Eg", "allowed_in": "Raman", "gruneisen_parameter": 2.4, "slope_cm-1_per_GPa": 1.3, "kinetic_energy_and_motion": "Ir 85%, La 15%"}, {"frequency_cm-1": 117, "symmetry": "A1g", "allowed_in": "Raman", "gruneisen_parameter": 1.7, "slope_cm-1_per_GPa": 1.0, "kinetic_energy_and_motion": "La 89%"}, {"frequency_cm-1": 128, "symmetry": "Eu", "allowed_in": "infrared", "gruneisen_parameter": 2.5, "slope_cm-1_per_GPa": 1.6, "kinetic_energy_and_motion": "Ir 71%, La 29%"}, {"frequency_cm-1": 129, "symmetry": "A2u", "allowed_in": "infrared", "gruneisen_parameter": 1.4, "slope_cm-1_per_GPa": 0.9, "kinetic_energy_and_motion": "La 96%"}, {"frequency_cm-1": 132, "symmetry": "A1g", "allowed_in": "Raman", "gruneisen_parameter": 1.5, "slope_cm-1_per_GPa": 1.0, "kinetic_energy_and_motion": "Ir 99%"}, {"frequency_cm-1": 139, "symmetry": "Eg", "allowed_in": "Raman", "gruneisen_parameter": 2.1, "slope_cm-1_per_GPa": 1.5, "kinetic_energy_and_motion": "La 71%, Ir 29%"}, {"frequency_cm-1": 140, "symmetry": "A1g", "allowed_in": "Raman", "gruneisen_parameter": 1.9, "slope_cm-1_per_GPa": 1.3, "kinetic_energy_and_motion": "Ir 90%"}, {"frequency_cm-1": 153, "symmetry": "Eg", "allowed_in": "Raman", "gruneisen_parameter": 1.6, "slope_cm-1_per_GPa": 1.2, "kinetic_energy_and_motion": "Ir 96%"}, {"frequency_cm-1": 155, "symmetry": "Eu", "allowed_in": "infrared", "gruneisen_parameter": 2.0, "slope_cm-1_per_GPa": 1.6, "kinetic_energy_and_motion": "Ir 82%, La 18%"}, {"frequency_cm-1": 162, "symmetry": "A2u", "allowed_in": "infrared", "gruneisen_parameter": 2.5, "slope_cm-1_per_GPa": 2.0, "kinetic_energy_and_motion": "Ir 99%"}, {"frequency_cm-1": 189, "symmetry": "A2u", "allowed_in": "infrared", "gruneisen_parameter": 2.31, "slope_cm-1_per_GPa": 2.2, "kinetic_energy_and_motion": "Ir 99%"}, {"frequency_cm-1": 208, "symmetry": "A2u", "allowed_in": "infrared", "gruneisen_parameter": 1.92, "slope_cm-1_per_GPa": 2.0, "kinetic_energy_and_motion": "Ir 100%"}, {"frequency_cm-1": 221, "symmetry": "A1g", "allowed_in": "Raman", "gruneisen_parameter": 2.06, "slope_cm-1_per_GPa": 2.3, "kinetic_energy_and_motion": "Ir 100%"}], "bulk_modulus_GPa": 199, "percent_change_of_axes_for_1_percent_of_volume": {"a": 0.35, "c": 0.3}}, "ground_state": {"method": "r²SCAN", "program": "dft", "energy_above_hull_meV_per_atom": 4, "magnetic_order": "none"}, "notes_on_the_results": {"notes": ["If it's really a metal, free electrons largely hide the infrared lines.", "Its harmonic spectrum, by frozen waves, has a mode of 7i cm⁻¹ at q = (0, 0, 3/2), so the crystal may distort at 0 K, and all of this is for the undistorted structure."]}, "run_times": {"this_property": ["r²SCAN relaxation in a fixed cell, 5 runs (12 atoms, 500 k-points): from 12 s (1 step) to 26 s (4 steps) on 16 vCPUs (AMD EPYC), summing to 95 s.", "r²SCAN DFPT Γ-point phonons with their ground state, 3 runs (12 atoms, 500 k-points): 35 to 41 min each on 16 vCPUs (AMD EPYC), summing to 1.9 h.", "Together these used 31 vCPU-hours."]}}